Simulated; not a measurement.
{"formula": "CaYCuSe2S", "space_group": "Cmcm", "property": "surface energy and band edges", "of": {"face": "(0 1 0)", "termination": "Ca, with 2 Se at 1.46 Å beneath it as cut"}, "method": {"name": "r²SCAN on a slab, with HSE06 for the band edges that are marked so", "program": "dft", "known_error": "In our tests on ten faces, ionisation energies were on average 0.4 eV off in HSE06 and 0.8 in r²SCAN, and up to 1.1 and 1.7 too low (MgO), and seven faces' affinities 0.3 and 0.4 eV off on average, and up to 0.9 and 1.2; the surface energy is untested."}, "notes": ["The band edges are the crystal's own, and leave out the face's states in the gap.", "The cut isn't flat, but goes round some atoms.", "The cut breaks 9.8 Ca–S (2.89 Å) bonds per nm², besides 9.8 Ca–Se (3.55 Å) contacts, for the two new faces together.", "The slab is bare and stoichiometric. A learned potential (PET-OMat) chose its cut and starting positions, from which r²SCAN relaxed it, with its middle held. A reconstruction may have been missed.", "The remaining notes are on the crystal's structure and ground state.", "r²SCAN puts Cu's and Ag's filled d levels too high, so such a compound's gap is typically 0.6 to 1.1 eV too narrow, and can close."], "structure": {"cell": {"a": 3.955, "b": 12.994, "c": 10.314}, "sites": [["Ca", "4c", 0, 0.2578, 0.25], ["Y", "4a", 0, 0, 0], ["Cu", "4c", 0, 0.5211, 0.25], ["Se", "8f", 0, 0.3546, 0.5721], ["S", "4c", 0, 0.92, 0.25]], "relaxed_in": "r²SCAN", "starting_structure": "a calculated one from the Open Quantum Materials Database", "slab": {"atoms": 36, "thickness_A": 19.5, "surface_cell": {"a": 3.95, "b": 10.31, "gamma": 90.0}}}, "values": {"surface_energy_J_per_m2": 0.6, "ionisation_energy_eV": 3.58, "electron_affinity_eV": 2.25, "ionisation_energy_hse06_eV": 3.99, "electron_affinity_hse06_eV": 2.13, "gap_at_face_eV": 1.18, "filled_surface_states_above_valence_top_eV": 0.14, "tensile_surface_stress_averaged_over_directions_N_per_m": -0.9, "outer_atoms_move_out_from_slab_middle_A": {"Ca": -0.79}}, "ground_state": {"method": "r²SCAN", "program": "dft", "energy_above_hull_meV_per_atom": 1, "magnetic_order": "none"}, "run_times": {"this_property": ["The learned potential PET-OMat, first guess at the structure, which DFT may not use (12 atoms): 8 s on 4 vCPUs (AMD EPYC).", "The learned potential PET-OMat, screening and relaxations of candidate slabs, 3 runs (at most 128 atoms): from 42 s (1 face) to 6.3 min (14 faces) on 16 vCPUs (AMD EPYC), summing to 7.9 min.", "r²SCAN relaxation in a fixed cell, 6 runs (cell with vacuum): from 24 s (24 atoms, 10 k-points, 5 steps) to 2.1 min (72 atoms, 12 k-points, 8 steps) on 16 vCPUs (AMD EPYC), summing to 5.1 min.", "r²SCAN single point, 6 runs: from 15 s (24 atoms, 96 k-points) to 1.9 min (72 atoms, 24 k-points, cell with vacuum) on 16 vCPUs (AMD EPYC), summing to 5.0 min.", "r²SCAN single point, 7 runs: from 14 s (12 atoms, 48 k-points) to 52 s (36 atoms, 12 k-points, cell with vacuum) on 4 vCPUs (AMD EPYC), summing to 4.1 min.", "r²SCAN single point with band energies, 3 runs (bands at 21 k-points, cell with vacuum): from 36 s (36 atoms, 12 k-points) to 3.7 min (72 atoms, 24 k-points) on 16 vCPUs (AMD EPYC), summing to 6.5 min.", "r²SCAN single point with band energies, 2 runs (12 atoms, bands at 1 k-point): 9 s (24 k-points) and 13 s (81 k-points) on 4 vCPUs (AMD EPYC).", "HSE06 single point with band energies (12 atoms, 81 k-points, bands at 2 k-points): 38 s on 16 vCPUs (AMD EPYC).", "HSE06 single point, 3 runs (cell with vacuum): from 46 s (24 atoms, 8 k-points) to 4.2 min (48 atoms, 10 k-points) on 16 vCPUs (AMD EPYC), summing to 6.5 min.", "Together these used 8.8 vCPU-hours.", "These runs were for 3 cuts of its faces together."]}}